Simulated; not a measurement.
{"series": "the step X• + H₂O → X–OH + H (X is the site's own atom), at the dangling bonds in a stack of Al₂O₃ on In-terminated InAs(001)", "what_changes": "the site", "about": "These values are gathered from the members' own records, and the series may have further members that aren't given here. A pair of members is compared in the methods that have both. The methods disagree on it if two put it in opposite orders, each by more than any stated margin, and it's otherwise too close to tell if one is within that margin. Signs are counted likewise. A percentage is null where the mean size is within the margin. Agreement between methods doesn't show that they're right.", "quantities": [{"quantity": "the reverse barrier, in eV", "methods_and_checks": ["Plane-wave PAW DFT, with waves that fade out about a cutoff of 510 eV and end at 561, the one k-point (¼, ¼, ¼) and 0.01 eV of Gaussian smearing. A learned potential proposed each route, and r²SCAN and HSE06 each relaxed its ends and its elastic band, unless a member's note says otherwise. The other hybrids are single points on HSE06's path, and the other functionals on r²SCAN's. Each member has its own lowest route, so the partner atoms can differ, as well as what the series changes. A route has a start and an end. Each is this route's own local minimum, with the reactants or the products side by side, and their lowest form can lie well under it. A site alone was relaxed once from the clean stack's structure, with no search for lower forms. Against 10 measured activation energies of H₂'s reaction with dangling bonds and of the H's loss, with zero-point terms, HSE06 was 0.35 eV off on average (16% of their size). That missed our marks, but beat predicting no change between like cases. The others' mean misses were: HISS 0.36 eV (17%), r²SCAN 0.39 eV (18%). At the Si and Ge of a channel, its barriers counted from H₂ in the gas were on average 0.33 eV too low (21%), and its energies to free an H atom 0.48 eV too high (18%). Some of the measured barriers count from H₂ dissolved in the oxide, which could move that first error by 0.1 eV (6%) either way. Those are all in Si, SiGe, SiC or SiO₂, and no other material's, passivant's or step's energy was checked."], "members": [{"member": "a dangling bond on In, backed by two As and one O, at H112, 0.7 Å into the InAs from interface 2, the lower cation-terminated (001) face of InAs under Al₂O₃", "note": "In HSE06 and r²SCAN the H that is given off ends bonded to In5, and not as a free atom. In HSE06 the program warned that an end may lie above its minimum, which would make the barrier from it too low. In r²SCAN another route's end, with the products placed otherwise, lies 2.18 eV under this one's, so the barrier from there is that much higher. The two paths differ in whether In81–O215 and Al179–O189 change, so some of the functionals' spread may come from that.", "HSE06": 0.08, "HISS": 0.08, "LC-ωPBE": 0.02, "r²SCAN": 0.08, "r²SCAN+rVV10": 0.07, "RPBE": 0.06}, {"member": "a dangling bond on In, backed by two As and two O, at H100, 1.0 Å into the InAs from interface 1, the upper cation-terminated (001) face of InAs under Al₂O₃", "note": "In HSE06 and r²SCAN the H that is given off ends bonded to In72, and not as a free atom. In HSE06 the end lies under 0.03 eV below the top, and so is hardly a minimum. In HSE06 and r²SCAN the path from the end has to climb at least 0.44 eV out of a well past the top, which is more than its barrier. So no rate is given that way. In HSE06 and r²SCAN the path passes a well of at least 0.44 eV, so it is more than one step, and only one of its tops was climbed. The two paths differ in whether O186–Al255 changes, so some of the functionals' spread may come from that.", "HSE06": 0.02, "HISS": 0.04, "LC-ωPBE": 0.07, "r²SCAN": 0.04, "r²SCAN+rVV10": 0.04, "RPBE": 0.0}], "agreement": {"margin": 0.05, "all methods": {"on_each_member's_sign": {"agree": 0, "disagree": 0, "too_close_to_tell": 2}, "on_each_pair's_order": {"agree": 0, "disagree": 0, "too_close_to_tell": 1}}, "HISS against HSE06": {"on_each_member's_sign": {"agree": 1, "disagree": 0, "too_close_to_tell": 1}, "on_each_pair's_order": {"agree": 0, "disagree": 0, "too_close_to_tell": 1}, "mean_difference": 0.01, "mean_absolute_difference_as_percent_of_the_mean_size": null, "mean_absolute_difference_in_changes_between_members_as_percent_of_their_mean_size": 33.3}, "LC-ωPBE against HSE06": {"on_each_member's_sign": {"agree": 0, "disagree": 0, "too_close_to_tell": 2}, "on_each_pair's_order": {"agree": 0, "disagree": 0, "too_close_to_tell": 1}, "mean_difference": -0.005, "mean_absolute_difference_as_percent_of_the_mean_size": null, "mean_absolute_difference_in_changes_between_members_as_percent_of_their_mean_size": 183.3}, "r²SCAN against HSE06": {"on_each_member's_sign": {"agree": 1, "disagree": 0, "too_close_to_tell": 1}, "on_each_pair's_order": {"agree": 0, "disagree": 0, "too_close_to_tell": 1}, "mean_difference": 0.01, "mean_absolute_difference_as_percent_of_the_mean_size": null, "mean_absolute_difference_in_changes_between_members_as_percent_of_their_mean_size": 33.3}, "r²SCAN+rVV10 against HSE06": {"on_each_member's_sign": {"agree": 1, "disagree": 0, "too_close_to_tell": 1}, "on_each_pair's_order": {"agree": 0, "disagree": 0, "too_close_to_tell": 1}, "mean_difference": 0.005, "mean_absolute_difference_as_percent_of_the_mean_size": null, "mean_absolute_difference_in_changes_between_members_as_percent_of_their_mean_size": 50.0}, "RPBE against HSE06": {"on_each_member's_sign": {"agree": 1, "disagree": 0, "too_close_to_tell": 1}, "on_each_pair's_order": {"agree": 1, "disagree": 0}, "mean_difference": -0.02, "mean_absolute_difference_as_percent_of_the_mean_size": null, "mean_absolute_difference_in_changes_between_members_as_percent_of_their_mean_size": 0.0}}}]}